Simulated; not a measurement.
{"formula": "SeS", "space_group": "C2", "property": "Pockels effect", "method": {"name": "r²SCAN perturbation theory for χ⁽²⁾, the Raman tensors and the Born charges, and r²SCAN+rVV10 finite displacements for the vibrations at Γ, in a clamped cell at 0 K and at low optical frequency", "program": "The DFT code, with our own scripts for combining those by Veithen, Gonze and Ghosez's formula", "known_error": "In our tests on ten bulk crystals with gaps over 1.5 eV in r²SCAN, a main entry was typically 16% from the measured one and 0.6 to 1.3 times it, but three or four times off against films of AlN and GaN, and other entries were rougher."}, "notes": ["r is in Voigt's notation, with x along a, y along b and z normal to both. Symmetry gives the entries that aren't listed, and all change sign in the inverted crystal.", "Each largest value is over all polarisations of the light and directions of the field. The field's sense, which isn't given, is the one that makes r positive, and its parts' signs follow that.", "A field E changes the refractive index n by −n³rE/2.", "The electrons' and the ions' parts are given for the six largest entries only.", "The remaining notes are on the crystal's structure and ground state.", "The gap in r²SCAN+rVV10 is typically 20 to 30% too narrow, by our tests."], "values": {"largest_r_pm_per_V": 3.87, "largest_n3r_pm_per_V": 58.7, "largest_n3r_over_the_permittivity_along_the_field_pm_per_V": 9.65, "of_the_largest_r": {"light_polarised": "at θ = 68° from z and φ = 54° from x", "field": "at θ = 29° from z and φ = 80° from x", "electrons_part_pm_per_V": 3.23, "ions_part_pm_per_V": 0.64, "clamped_permittivity_along_the_field": 8.02, "vibrations_that_give_most": [{"frequency_cm-1": 64, "part_pm_per_V": 0.41, "kinetic_energy": "59% on Se and 41% on S"}, {"frequency_cm-1": 195, "part_pm_per_V": 0.36, "kinetic_energy": "76% on S and 24% on Se"}, {"frequency_cm-1": 297, "part_pm_per_V": -0.29, "kinetic_energy": "88% on Se and 12% on S"}]}, "of_the_largest_n3r": {"light_polarised": "at θ = 48° from z and φ = 51° from x", "field": "at θ = 39° from z and φ = 62° from x", "refractive_index": 2.568, "r_pm_per_V": 3.47, "electrons_part_pm_per_V": 2.88, "ions_part_pm_per_V": 0.59, "vibrations_that_give_most": [{"frequency_cm-1": 195, "part_pm_per_V": 0.44, "kinetic_energy": "76% on S and 24% on Se"}, {"frequency_cm-1": 297, "part_pm_per_V": -0.28, "kinetic_energy": "88% on Se and 12% on S"}]}, "of_the_largest_n3r_over_the_permittivity": {"light_polarised": "at θ = 46° from z and φ = 180° from x", "field": "along b", "refractive_index": 2.657, "r_pm_per_V": 2.77, "electrons_part_pm_per_V": 2.12, "ions_part_pm_per_V": 0.64, "clamped_permittivity_along_the_field": 5.38, "vibrations_that_give_most": [{"frequency_cm-1": 297, "part_pm_per_V": 0.43, "kinetic_energy": "88% on Se and 12% on S"}, {"frequency_cm-1": 195, "part_pm_per_V": 0.36, "kinetic_energy": "76% on S and 24% on Se"}]}, "r_pm_per_V": {"r63": -3.35, "r22": -2.49, "r52": -2.14, "r41": -2.0, "r12": 1.37, "r43": -1.1, "r61": 0.94, "r32": -0.14}, "electrons_parts_pm_per_V": {"r63": -3.13, "r22": -1.72, "r52": -1.88, "r41": -2.23, "r12": 0.68, "r43": -0.37}, "ions_parts_pm_per_V": {"r63": -0.21, "r22": -0.77, "r52": -0.26, "r41": 0.22, "r12": 0.69, "r43": -0.73}, "refractive_indices_for_light_polarised": {"along b": 2.273, "at θ = 88° from z and φ = 180° from x": 2.473, "at θ = 2° from z and φ = 0° from x": 2.941}}, "structure": {"cell": {"a": 5.407, "b": 8.288, "c": 4.858, "beta": 94.71}, "sites": [["Se", "4c", 0.1917, 0, 0.4232], ["S", "4c", 0.171, 0.7974, 0.0883]], "relaxed_in": "r²SCAN+rVV10", "starting_structure": "a calculated one from the Alexandria database"}, "ground_state": {"method": "r²SCAN+rVV10", "program": "dft", "energy_above_hull_meV_per_atom": 46, "magnetic_order": "none"}, "notes_on_the_results": {"notes": ["The electrons' response keeps r²SCAN's own gap, which is about 1.8 eV on its k-mesh, though a mesh can miss the band edges. The cell is clamped, as above its acoustic resonances, so the part that a piezoelectric strain adds is left out."]}, "run_times": {"this_property": ["r²SCAN DFPT Raman tensors and χ⁽²⁾ with their ground state (4 atoms, 5×5×5 k-mesh, 8×8×8 k-mesh for the density and further k-points of its own for the field's response): 79 s on 16 vCPUs (AMD EPYC).", "r²SCAN+rVV10 finite-difference Γ-point phonons with their ground state (4 atoms, 150 k-points): 40 s on 16 vCPUs (AMD EPYC).", "r²SCAN DFPT permittivity and Born charges with their ground state (4 atoms, 150 k-points, further k-points of its own for the field's response): 18 s on 16 vCPUs (AMD EPYC).", "Together these used 37 vCPU-minutes."]}}